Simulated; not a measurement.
{"formula": "CsLi2(OH)3", "space_group": "P2_1/m", "property": "large polarons", "method": {"name": "r²SCAN, by Fröhlich's model and Feynman's solution of it, from the band masses, the Born charges and the vibrations at Γ", "program": "dft", "known_error": "In our tests on six simple semiconductors and halides, the electrons' coupling lay within 20% of the value that follows from measurements in five (listed by Devreese, arXiv:cond-mat/0004497) and was half of it in CuCl (whose measured phonon we took from memory), and holes, edges of d or f bands and compounds of Pb, Bi or Po weren't tested."}, "notes": ["Masses are in electron masses, at the polar phonons' energy from each band edge, and α is the Fröhlich coupling. The model leaves out short-range forces, which can trap a carrier whatever its α.", "Here k is in the reciprocal vectors of the cell that is given.", "The remaining notes are on the crystal's structure and ground state.", "The gap in r²SCAN is typically 20 to 30% too narrow, by our tests."], "caution": "The crystal's structure or ground state is in some doubt; see the notes after the results.", "values": {"electron_frohlich_coupling": 3.46, "electron_polaron_binding_meV": 166, "electron_polaron_mass_m_e": 1.1, "hole_frohlich_coupling": 10.2, "hole_polaron_binding_meV": null, "hole_polaron_mass_m_e": null, "mean_longitudinal_polar_phonon_meV": 46}, "structure": {"cell": {"a": 6.353, "b": 5.291, "c": 6.32, "beta": 106.17}, "sites": [["Cs", "2e", 0.2253, 0.25, 0.3436], ["Li", "4f", 0.3155, 0.5036, 0.8497], ["O", "2e", 0.0906, 0.25, 0.8163], ["O", "2e", 0.5705, 0.25, 0.9022], ["O", "2e", 0.712, 0.25, 0.3818], ["H", "2e", -0.0314, 0.25, 0.878], ["H", "2e", 0.6157, 0.25, 0.7692], ["H", "2e", 0.8409, 0.25, 0.5067]], "relaxed_in": "r²SCAN", "starting_structure": "a measured one from the Crystallography Open Database"}, "ground_state": {"method": "r²SCAN", "program": "dft", "energy_above_hull_meV_per_atom": 0, "magnetic_order": "none"}, "notes_on_the_results": {"notes": ["ε∞ is 2.55 and ε₀ is 7.92, and 1/ε∞ − 1/ε₀, as a mean over directions, is 0.264. The longitudinal polar modes that screen most lie between 16 and 87 meV. One mean stands for them only roughly.", "Electrons, at Γ: the conductivity mass is 0.52, and α uses ⟨√m⟩² = 0.51. Summed over the polar modes, α is 3.46, and with a mean phonon of 46 meV the length √(ħ/2mω) is 12.7 Å. The polaron is bound by 166 meV, and its mass is 1.1.", "Holes, at Γ: the conductivity mass is 4.9, and α uses ⟨√m⟩² = 4.6. Summed over the polar modes, α is 10.20, and with a mean phonon of 46 meV the length √(ħ/2mω) is 4.2 Å. The polaron is bound by 646 meV, and its mass is 860. With the band's anisotropy, the coupling adds to the polaron's mass, to first order, as α = 12.54 would in a round band. By direction and band, the masses run from about 1.5 to 16 or more, so one mass stands for them only roughly. The polaron's binding and mass count as no value, since so strongly coupled a carrier may well trap itself and hop, which a large polaron's model doesn't describe. Many carriers would lie further from the edge than the band was followed, so the conductivity mass and the polaron's mass are rough. Another valley at a point near k = (0.5, 0.43, −0.5), 0.11 eV further from the gap, is left out.", "Each band within 0.12 eV of an edge is calculated out to 0.4 Å⁻¹ from it, and interpolated smoothly between the calculated directions. The conductivity mass is from the carriers' mean squared speed in those bands, by Boltzmann's weights. Their kT is set to two fifths of the phonons' energy, so that a parabolic band's current would be carried at that energy.", "For the coupling and the range of masses, a band is taken as a parabola in each direction, which understates α and the polaron's mass where it flattens further out. Where it doesn't reach the phonons' energy, the parabola is fitted where it comes nearest to that, and is rough. In the coupling, a split-off band counts by its Boltzmann factor at 300 K, or is left out if it's over 0.04 eV away and flat in some direction. A polaron's mass is the conductivity mass times the factor that Feynman's whole solution gives for the ellipsoid that best fits its band.", "The remaining notes are on the crystal's structure and ground state.", "Learned potentials relaxed some other structures of this formula and put them higher, and DFT didn't calculate them, so one may still be lower."]}, "run_times": {"this_property": ["r²SCAN DFPT Γ-point phonons, permittivity and Born charges with their ground state (18 atoms, 54 k-points, further k-points of its own for the field's response): 21 s on 16 vCPUs (AMD EPYC).", "r²SCAN single point with band energies (18 atoms, 54 k-points, bands at 105 k-points): 6 s on 16 vCPUs (AMD EPYC).", "r²SCAN single point with band energies, 3 runs (18 atoms, 54 k-points): from 6 s (bands at 21 k-points) to 7 s (bands at 28 k-points) on 4 vCPUs (AMD EPYC), summing to 20 s.", "Together these used 8.5 vCPU-minutes."]}}